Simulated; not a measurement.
{"formula": "Na2Lu2B2TeO10", "space_group": "P2_1/c", "property": "dielectric response", "method": {"name": "r²SCAN perturbation theory, at 0 K", "program": "dft", "known_error": "In our tests against measurements, in r²SCAN, electronic permittivities of main-group and closed-shell compounds were typically 4% too high (65 crystals), and static ones under 20 were 4% off (85, mostly measured at room temperature)."}, "notes": ["The indices and the reflectance, at normal incidence, hold well below the gap and above the vibrations, and the polarisability is by Clausius and Mossotti's relation. A single permittivity is a mean over directions, and the single index and the reflectance follow from the mean electronic permittivity. The principal indices are listed lowest first, and the birefringence is their spread.", "Tensors have x along a and y in the plane of a and b, and a Born tensor is that of the atom at its site's listed position, with a row for each direction of the field. An element's sites are numbered in the structure's order.", "The listed frequencies are harmonic, at Γ and transverse, with each degenerate set given once. Stability away from Γ wasn't calculated.", "The values leave out spin–orbit coupling.", "The remaining notes are on the crystal's structure and ground state.", "The gap in r²SCAN is typically 20 to 30% too narrow, by our tests."], "structure": {"cell": {"a": 6.245, "b": 9.818, "c": 6.652, "beta": 103.54}, "sites": [["Na", "4e", 0.4158, 0.1109, 0.8307], ["Lu", "4e", 0.1265, 0.6663, 0.0225], ["B", "4e", 0.3378, 0.1, 0.3727], ["Te", "2a", 0, 0, 0], ["O", "4e", 0.0041, 0.1519, 0.8211], ["O", "4e", 0.1628, 0.6166, 0.3623], ["O", "4e", 0.1964, 0.0612, 0.4911], ["O", "4e", 0.2919, 0.063, 0.1616], ["O", "4e", 0.4774, 0.6718, 0.0516]], "relaxed_in": "r²SCAN", "starting_structure": "a measured one from the Crystallography Open Database"}, "values": {"static_permittivity": 9.57, "electronic_permittivity": 3.23, "ionic_permittivity": 6.34, "refractive_index": 1.8, "principal_refractive_indices": [1.783, 1.794, 1.812], "birefringence": 0.029, "reflectance_below_the_gap": 0.081, "electronic_polarisability_Å3_per_formula_unit": 20.2, "static_permittivity_tensor": [[8.69, 0, -0.38], [0, 9.22, 0], [-0.38, 0, 10.8]], "electronic_permittivity_tensor": [[3.19, 0, 0.03], [0, 3.22, 0], [0.03, 0, 3.27]], "born_charges_e": [{"site": "Na", "mean": 1.14, "tensor": [[1.25, -0.01, -0.01], [0.03, 1.07, 0.04], [-0.03, -0.01, 1.09]]}, {"site": "Lu", "mean": 3.71, "tensor": [[3.6, 0.06, -0.36], [-0.13, 3.78, 0.06], [-0.04, 0.02, 3.76]]}, {"site": "B", "mean": 2.25, "tensor": [[2.76, 1.17, 0.4], [0.75, 1.29, 0.41], [-0.23, 0.37, 2.71]]}, {"site": "Te", "mean": 4.94, "tensor": [[4.23, -0.32, 0.22], [-0.28, 5.26, 0.02], [0.19, 0.1, 5.33]]}, {"site": "O1", "mean": -1.99, "tensor": [[-1.22, 0.09, 0.21], [0.2, -2.29, 0.23], [0.09, 0.32, -2.46]]}, {"site": "O2", "mean": -1.94, "tensor": [[-1.45, -0.35, 0.37], [-0.24, -2.12, 0.2], [0.4, 0.24, -2.26]]}, {"site": "O3", "mean": -1.91, "tensor": [[-2.41, -0.13, 0.42], [-0.15, -1.75, 0.18], [0.48, 0.24, -1.57]]}, {"site": "O4", "mean": -1.76, "tensor": [[-1.58, -0.26, -0.57], [-0.19, -1.19, -0.42], [-0.28, -0.4, -2.52]]}, {"site": "O5", "mean": -1.97, "tensor": [[-3.06, 0.68, -0.58], [0.56, -1.42, 0.25], [-0.48, 0.22, -1.42]]}], "infrared_active_frequencies_cm-1": [70, 73, 89, 107, 110, 133, 134, 157, 159, 169, 171, 181, 182, 190, 193, 242, 243, 270, 271, 276, 284, 291, 296, 308, 323, 369, 377, 385, 399, 400, 407, 414, 417, 481, 484, 616, 616, 637, 648, 653, 674, 698, 713, 714, 765, 946, 948, 1188, 1193, 1364, 1379], "permittivity_that_each_adds": [0.01, 0.05, 0.44, 0.0, 0.17, 0.0, 0.02, 0.47, 0.49, 0.03, 0.07, 0.56, 0.26, 0.02, 0.53, 0.04, 0.23, 0.25, 0.1, 0.03, 0.0, 0.2, 0.33, 0.06, 0.05, 0.13, 0.0, 0.26, 0.0, 0.38, 0.02, 0.0, 0.26, 0.03, 0.14, 0.03, 0.0, 0.18, 0.02, 0.0, 0.01, 0.08, 0.02, 0.03, 0.04, 0.0, 0.02, 0.12, 0.0, 0.02, 0.13], "other_optical_frequencies_cm-1": [99, 102, 110, 136, 139, 140, 143, 149, 152, 157, 162, 164, 185, 188, 219, 221, 250, 269, 279, 288, 304, 313, 315, 320, 354, 366, 385, 387, 401, 407, 485, 514, 594, 614, 617, 647, 649, 656, 708, 725, 745, 746, 961, 963, 1206, 1226, 1354, 1356], "highest_polar_longitudinal_frequency_cm-1": 1469}, "ground_state": {"method": "r²SCAN", "program": "dft", "energy_above_hull_meV_per_atom": 0, "magnetic_order": "none"}, "notes_on_the_results": {"notes": ["Of the 6.34 that the ions add to the mean permittivity, 0.56 comes from the vibration at 181 cm⁻¹ (kinetic energy 33% O, 25% Na, 24% Te and 13% Lu) and 0.53 from that at 193 cm⁻¹ (38% Te, 21% O, 20% Lu and 18% Na). The lowest vibration that adds 0.1 or more is at 89 cm⁻¹ (45% Lu, 31% Na and 15% O), and adds 0.44. The polar vibrations' mean frequency, weighted by what each adds and taken over inverse squares, is 188 cm⁻¹. That leaves out those under 89 cm⁻¹, which together add only 0.05.", "The lowest optical vibration's kinetic energy is 36% Na, 27% Te, 19% O and 17% Lu, and the highest one's 74% B and 26% O.", "The structure's symmetry forbids piezoelectricity."]}, "run_times": {"this_property": ["r²SCAN DFPT Γ-point phonons, permittivity and Born charges with their ground state (34 atoms, 24 k-points, further k-points of its own for the field's response): 6.9 min on 16 vCPUs (Intel Xeon)."]}}